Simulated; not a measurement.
{"formula": "Eu2TeBr2", "space_group": "R-3m", "property": "relaxed structure and formation energy", "method": {"name": "r²SCAN+rVV10", "program": "dft", "known_error": "On layered crystals in our tests, it missed measured formation enthalpies by 0.08 eV per atom and volumes by 1.9% on average. Its competing phases and elements may have used any of our builds. Put on one zero, their energies agreed within 0.13 meV per atom in nine of ten, but about one magnetic run in fifty ended in another state."}, "notes": ["A learned potential took the relaxation's first steps, and DFT finished it. No distortion of lower symmetry was looked for, except any that an order of spins or orbitals brings, so the crystal may be unstable against one.", "The values with spin–orbit coupling rest on a further run, with no atom moved and the spins started along c. All the others leave it out.", "The hull is built from a list of measured and predicted phases of these elements, in the same method. Most of those were relaxed by a learned potential and then loosely by DFT, which in a few left the potential's cell as it was.", "Our list of phases has no other structure of this formula, so none was compared.", "r²SCAN can make the volume of a compound of divalent Eu 5% too small.", "Its two gaps alone don't show whether spin–orbit coupling has inverted the bands.", "With spin–orbit coupling a gap in r²SCAN+rVV10 is usually too narrow, unless the bands are inverted, so it needn't be nearer the real one than the gap without.", "r²SCAN+rVV10 can choose the wrong magnetic order, or give one to a crystal that really has none."], "caution": "Some of these results are doubtful; see the notes after them.", "structure": {"cell": {"a": 4.531, "c": 29.632}, "sites": [["Eu", "6c", 0, 0, 0.3987], ["Te", "3a", 0, 0, 0], ["Br", "6c", 0, 0, 0.2168]], "relaxed_in": "r²SCAN+rVV10", "before_relaxation": {"source": "a calculated one from the Alexandria database", "space_group": "R-3m", "cell": {"a": 4.573, "c": 31.891}, "sites": [["Eu", "6c", 0, 0, 0.3942], ["Te", "3a", 0, 0, 0], ["Br", "6c", 0, 0, 0.2245]]}}, "values": {"formation_energy_eV_per_atom": -2.14, "energy_above_hull_meV_per_atom": 47, "cohesive_energy_eV_per_atom": 4.19, "band_gap_eV": 0.45, "gap_is_direct": false, "least_direct_gap_eV": 0.56, "density_g_per_cm3": 5.59, "volume_Å3_per_atom": 35.12, "magnetic_order": "ferromagnetic", "kind_of_order_is_decided_in_this_method": false, "net_moment_μB_per_formula_unit": 14.0, "formation_energy_with_spin_orbit_eV_per_atom": -2.13, "band_gap_with_spin_orbit_eV": 0.27, "dimensions_of_bonding": 2, "is_polar": false, "nearest_neighbours_Å": {"Eu–Br": 3.02, "Eu–Te": 3.25}, "neighbours": {"Eu": "3 Br at 3.02 Å and 3 Te at 3.25 Å [EuBr₃Te₃ octahedron, angles 87 to 97°]", "Te": "6 Eu at 3.25 Å", "Br": "3 Eu at 3.02 Å"}, "lowest_mixture_of_other_formulas": [{"formula": "EuBr2", "space_group": "P4/n", "share_of_atoms": 0.6, "formation_energy_eV_per_atom": -2.329, "structure_is_from": "the Materials Project"}, {"formula": "EuTe", "space_group": "Fm-3m", "share_of_atoms": 0.4, "formation_energy_eV_per_atom": -1.973, "structure_is_from": "the Materials Project"}], "energy_above_that_mixture_meV_per_atom": 47}, "notes_on_the_results": {"notes": ["Through its 3 Te and 3 Br, Eu shares edges with 9 Eu, and corners with 3 Eu (Eu–Te–Eu 180°).", "The strongest bonds, judged by their lengths, form layers, and the shortest contact between those is Br–Br at 3.96 Å.", "The formation energy is relative to distorted bcc Eu (antiferromagnetic in r²SCAN+rVV10), trigonal Te and solid Br₂.", "The magnetic order is undecided, since the lowest states are too close to rank with confidence.", "The gap depends on the order: in r²SCAN+rVV10 and on the same k-points, another state, with opposed spins and no net moment, has a gap that is 0.07 eV wider.", "The band gap is indirect, from Γ to the zone-boundary point k = (0, 0.5, 1). Both edges of the gap belong to the majority spin. The least direct gap within one spin lies at the zone-boundary point k = (0, 0.5, 1). r²SCAN puts europium's filled 4f states too high, so the real gap may be much wider than r²SCAN's. Here k is in the reciprocal axes of the conventional cell."]}, "run_times": {"relaxation_and_ground_state": ["The learned potential PET-OMat, first guess at the structure, which DFT may not use (5 atoms): 11 s on 4 vCPUs (AMD EPYC).", "r²SCAN+rVV10 single point, 14 runs (spin-polarised): from 9 s (5 atoms, 100 k-points, light settings) to 23 s (10 atoms, 50 k-points, light settings) on 4 vCPUs (Intel Xeon), summing to 3.8 min.", "r²SCAN+rVV10 single point, 6 runs (spin-polarised, light settings): from 6 s (10 atoms, 64 k-points) to 16 s (10 atoms, 128 k-points) on 16 vCPUs, summing to 56 s.", "r²SCAN+rVV10 relaxation (5 atoms, 100 k-points, spin-polarised, 7 steps): 32 s on 4 vCPUs (Intel Xeon).", "r²SCAN+rVV10 relaxation, 3 runs (spin-polarised, 2 steps): from 5 s (5 atoms, 256 k-points) to 6 s (10 atoms, 128 k-points) on 16 vCPUs (AMD EPYC), summing to 17 s.", "r²SCAN+rVV10 single point with band energies (5 atoms, 256 k-points, bands at 94 k-points, spin-polarised): 6 s on 16 vCPUs (AMD EPYC).", "r²SCAN+rVV10 single point with band energies, 2 runs (5 atoms, spin-polarised): 13 s (100 k-points, bands at 9 k-points) and 30 s (256 k-points, bands at 33 k-points) on 4 vCPUs (Intel Xeon).", "r²SCAN+rVV10+SOC single point with band energies (5 atoms, 100 k-points, bands at 9 k-points): 30 s on 4 vCPUs (Intel Xeon).", "r²SCAN+rVV10+SOC single point with band energies (5 atoms, 100 k-points, with a search for the band edges over many further k-points): 14 s on 16 vCPUs (Intel Xeon).", "Together these used 48 vCPU-minutes."]}}